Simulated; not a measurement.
{"formula": "BaSrBiSbO6", "space_group": "P-1", "property": "large polarons", "method": {"name": "r²SCAN, by Fröhlich's model and Feynman's solution of it, from the band masses, the Born charges and the vibrations at Γ", "program": "dft", "known_error": "In our tests on six simple semiconductors and halides, the electrons' coupling lay within 20% of the value that follows from measurements in five (listed by Devreese, arXiv:cond-mat/0004497) and was half of it in CuCl (whose measured phonon we took from memory), and holes, edges of d or f bands and compounds of Pb, Bi or Po weren't tested."}, "notes": ["Spin–orbit coupling is left out. Where an edge is made of the levels of Bi or Sb, other than s levels, it can change that carrier's mass severalfold, and the other values change with the mass.", "Masses are in electron masses, at the polar phonons' energy from each band edge, and α is the Fröhlich coupling. The model leaves out short-range forces, which can trap a carrier whatever its α.", "Here k is in the reciprocal vectors of the cell that is given.", "The remaining notes are on the crystal's structure and ground state.", "With spin–orbit coupling a gap in r²SCAN is usually too narrow, so it needn't be nearer the real one than the gap without."], "structure": {"cell": {"a": 5.999, "b": 6.007, "c": 8.468, "alpha": 89.58, "beta": 89.41, "gamma": 89.85}, "sites": [["Ba", "2i", 0.0041, 0.5198, 0.2505], ["Sr", "2i", 0.4905, 0.0302, 0.2476], ["Bi", "1a", 0, 0, 0], ["Bi", "1h", 0.5, 0.5, 0.5], ["Sb", "1b", 0, 0, 0.5], ["Sb", "1e", 0.5, 0.5, 0], ["O", "2i", 0.0861, 0.9965, 0.7289], ["O", "2i", 0.2075, 0.2542, 0.462], ["O", "2i", 0.2378, 0.299, 0.0275], ["O", "2i", 0.2557, 0.7955, 0.4502], ["O", "2i", 0.3098, 0.7691, 0.0454], ["O", "2i", 0.439, 0.5389, 0.77]], "relaxed_in": "r²SCAN", "starting_structure": "a calculated one from the Alexandria database"}, "values": {"electron_frohlich_coupling": 1.78, "electron_polaron_binding_meV": 103, "electron_polaron_mass_m_e": 0.57, "hole_frohlich_coupling": 2.9, "hole_polaron_binding_meV": 171, "hole_polaron_mass_m_e": 2.0, "mean_longitudinal_polar_phonon_meV": 57}, "ground_state": {"method": "r²SCAN", "program": "dft", "energy_above_hull_meV_per_atom": 19, "magnetic_order": "none"}, "notes_on_the_results": {"notes": ["ε∞ is 4.77 and ε₀ is 28.0, and 1/ε∞ − 1/ε₀, as a mean over directions, is 0.174. The longitudinal polar modes that screen most lie between 26 and 81 meV. One mean stands for them only roughly.", "Electrons, at the zone-boundary point k = (0.5, 0, 0.5): the conductivity mass is 0.41, and α uses ⟨√m⟩² = 0.41. Summed over the polar modes, α is 1.78, and with a mean phonon of 57 meV the length √(ħ/2mω) is 12.8 Å. The polaron is bound by 103 meV, and its mass is 0.57. Another valley at a point near k = (0, 0.5, 0.5), 0.14 eV further from the gap, is left out.", "Holes, at the zone-boundary point k = (0.5, 0.5, 0): the conductivity mass is 0.88, and α uses ⟨√m⟩² = 1.1. Summed over the polar modes, α is 2.90, and with a mean phonon of 56 meV the length √(ħ/2mω) is 7.9 Å. The polaron is bound by 171 meV, and its mass is 2.0. With the band's anisotropy, the coupling is taken to add to the polaron's mass as α = 3.66 would in a round band. By direction and band, the masses run from about 0.39 to 2.3 or more, so one mass stands for them only roughly.", "The remaining notes are on the crystal's structure and ground state.", "Without spin–orbit coupling, a wide gap in r²SCAN of an oxide of Bi is typically within about 10% of the measured edge of absorption."]}, "run_times": {"this_property": ["r²SCAN DFPT Γ-point phonons, permittivity and Born charges with their ground state (20 atoms, 36 k-points, further k-points of its own for the field's response): 81 s on 16 vCPUs (Intel Xeon).", "r²SCAN single point with band energies, 5 runs (20 atoms, 36 k-points): from 5 s (bands at 15 k-points) to 31 s (bands at 189 k-points) on 16 vCPUs, summing to 78 s.", "r²SCAN single point with band energies (20 atoms, 36 k-points, bands at 7 k-points): 11 s on 4 vCPUs (AMD EPYC).", "Together these used 43 vCPU-minutes."]}}